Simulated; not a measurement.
{"formula": "Ca2PuI6", "space_group": "C2/m", "property": "magnetic ordering temperature, exchange couplings and magnons", "method": {"name": "r²SCAN linear response, with a classical Monte Carlo", "program": "The DFT code and UppASD 6.0.2", "known_error": "Our tests had too few crystals with such spins to give its error, but a weak ferromagnet's temperature can be over ten times too high."}, "notes": ["These values belong to the calculated collinear order, which may well not be the real one, and another order would have others.", "The spins are turned slightly, with all the electrons free to relax, and the energy is mapped on E = −Σ J e·e over pairs of unit vectors, so a positive J favours parallel spins.", "The response is on a k-mesh of 270 points, with 102 empty bands and a smearing of 0.1 eV.", "The Curie–Weiss temperature is much rougher than an ordering temperature, and can have the wrong sign where couplings compete.", "The remaining notes are on the crystal's structure and ground state.", "A partly filled 5f shell has several states in r²SCAN, and a calculation can end in one that is up to 0.1 eV per atom above the lowest, with another gap and another ranking of the magnetic orders. In our tests, r²SCAN's volumes for metals with moments on plutonium ran from 6% too small to 10% too large. In our tests, r²SCAN put plutonium's dihalides, Pu₂Cl₅ and Pu₂Br₅ 50 to 150 meV per atom below mixtures of the metal and the trihalide. That is doubtful, since a study of the phase diagram of Pu and PuCl₃ found no lower chloride (Los Alamos report LADC-5728).", "The ground state's moments on plutonium are the spins alone, without the orbital moments that spin–orbit coupling brings. The real moments on plutonium, and their order, may be quite different, and in many such metals they vanish.", "DFT can miss strong correlation in the 5f bands of plutonium, so the real states at the Fermi level may be quite different.", "Without a U, r²SCAN+rVV10 can turn an insulating oxide or halide with moments into a metal.", "r²SCAN+rVV10 can give a metal moments that are too large, or that the real one lacks, and can choose the wrong order."], "caution": "Some of these results are doubtful; see the notes after them.", "values": {"curie_temperature_K": null}, "structure": {"cell": {"a": 19.151, "b": 4.471, "c": 8.765, "beta": 100.34}, "sites": [["Ca", "4i", 0.3329, 0, 0.6639], ["Pu", "2a", 0, 0, 0], ["I", "4i", 0.1706, 0, 0.0872], ["I", "4i", 0.1667, 0, 0.586], ["I", "4i", 0.4987, 0, 0.7382]], "relaxed_in": "r²SCAN+rVV10", "starting_structure": "a calculated one from the Alexandria database"}, "ground_state": {"method": "r²SCAN+rVV10", "program": "dft", "energy_above_hull_meV_per_atom": 22, "magnetic_order": "ferromagnetic", "kind_of_order_is_decided_in_this_method": false}, "notes_on_the_results": {"notes": ["Because of the f moments of Pu, none of the figures below is given as a value.", "An oxide or a halide without a gap is often a false metal, whose couplings can be far from the real crystal's.", "In this calculation it is a metal. Its spins are Pu 5.99 μB, with what they induce around them. Spin–orbit coupling is left out, and the functional describes the f moments of Pu badly, so what follows may be far from the truth.", "The chief couplings in meV, each with the first atom's number of such neighbours: Pu–Pu +21.8 (2 at 4.47 Å), +0.26 (2 at 8.77 Å), +1.6 (2 at 8.94 Å), +0.15 (4 at 9.84 Å), +0.04 (4 at 9.84 Å).", "All of one atom's couplings add up to: Pu +47.2 meV. The model fades them out between 7 and 14 Å, and each sum is of the faded ones, though the chief couplings are given whole.", "In the model this order is stable against every small turn, so no spiral, canting or other order lies lower.", "In a classical Monte Carlo (UppASD) it orders at 33 K, against 183 K in mean field. Its couplings of over a twentieth of the strongest join the spins only into chains. The Monte Carlo's figure then rests on what little holds the order together, and on the shape of the sample that was simulated, so it isn't given as a value. Whether and where the real crystal orders would also depend on quantum fluctuations and on the anisotropy, which is left out. The Curie–Weiss temperature is +183 K.", "Magnons, by UppASD's linear spin-wave theory without anisotropy: their band is 29 meV wide, and the stiffness D of ħω = Dq² is 15 meV Å², the geometric mean of three principal values that run from 1.6 to 180. That is an exchange stiffness A of 0.10 pJ/m. The higher magnons would be broadened by the electrons' spin flips.", "The remaining notes are on the crystal's structure and ground state.", "The magnetic order is undecided, since the lowest states are too close to rank with confidence.", "Spin–orbit coupling takes the ground state's density of states at the Fermi level from 0.08 to 0.00 per eV per atom."]}, "run_times": {"this_property": ["r²SCAN single point (9 atoms, 36 k-points, spin-polarised, light settings): 56 s on 4 vCPUs (Intel Xeon).", "r²SCAN single point with exchange couplings (9 atoms, 270 k-points, spin-polarised): 11 min on 32 vCPUs (Intel Xeon).", "UppASD, classical Heisenberg Monte Carlo temperature scan with the model's ground state and spin waves (1 spin and 16 couplings per cell, supercells of some thousands of spins): 16 s on 16 vCPUs (Intel Xeon).", "Together these used 6.1 vCPU-hours."]}}